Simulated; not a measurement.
{"material": "Ru(0001) on MgSiN₂(100) (β-NaFeO₂ structure)", "family": "metal films on covalent crystals", "design": {"metal": "Ru(0001)", "substrate": "MgSiN2(100)"}, "interface": "Ru(0001) on MgSiN₂(100) (β-NaFeO₂ structure)", "metal_structure": "hcp", "model": "A clean film on a clean face, at 0 K. It is strained to a common cell with at least six of its atoms to a layer, and never to a smaller one or a multiple of that, even where the two lattices match, so it usually meets the face at many different sites. The work of adhesion is the work to part them, or twice the metal's surface energy if that is less. The contact angle follows from it by the Young–Dupré equation.", "method": "r²SCAN+rVV10 with PAW at 450 eV, in the DFT code. The learned potential PET-MAD searched for the face's reconstruction and the film's placing, and DFT relaxed the lowest that it found, with the ceramic's lower half held and the film's outer layers rigid. There is no dipole correction. Each material's crystal and surface energy, and an insulator's band edges, were calculated once beforehand, and aren't among this design's timed runs.", "check_against_measurements": {"summary": "This method failed its check. The work of adhesion was compared with published wetting, mostly read at second hand. Nearly all is of liquid drops, whose works were divided by 0.78, the median ratio of the liquids' measured tensions to the calculated surface energies. On 27 pairs, changes were 0.65 J/m² off, where 0.45 was allowed and predicting none gives 0.61, and the values were 0.7 J/m² too high on average, perhaps because the measured faces were oxidised. Changes of metal on one crystal were 0.44 off, against 0.70, and changes of crystal 0.92, against 0.36. The angle was not scored, and the height and the barrier are unchecked. Only six of the listed crystals were compared, and no film of Sb, Bi or a compound.", "properties": {}}, "work_of_adhesion_J_per_m2": 2.63, "work_to_part_J_per_m2": 2.63, "work_to_part_before_sides_relax_J_per_m2": 3.74, "work_to_part_by_PET_MAD_J_per_m2": 2.1, "given_back_as_sides_relax_J_per_m2": {"film": 0.19, "ceramic": 0.92}, "contact_angle_degrees": 101, "metal_surface_energy_J_per_m2": 3.24, "ceramic_surface_energy_mean_of_both_faces_J_per_m2": 2.28, "first_layer_above_highest_ceramic_atom_angstrom": 1.93, "first_layer_to_nearest_ceramic_atom": {"Ru–N": {"least_angstrom": 2.07, "mean_angstrom": 2.67, "film_atoms": 10, "film_atoms_near_the_least": 4, "near_means_within_angstrom": 0.35}, "Ru–Mg": {"least_angstrom": 2.57, "mean_angstrom": 3.07, "film_atoms": 10, "film_atoms_near_the_least": 4, "near_means_within_angstrom": 0.35}, "Ru–Si": {"least_angstrom": 2.37, "mean_angstrom": 3.0, "film_atoms": 10, "film_atoms_near_the_least": 2, "near_means_within_angstrom": 0.35}}, "in_the_top_angstrom_of_a_cell_of_the_bare_face": "3 N, 2 Mg and 2 Si", "area_angstrom2": 64.2, "film_principal_strains": [0.0663, -0.0438], "angle_as_laid_between_film_shortest_in_plane_bond_and_face_shortest_repeat_degrees": 27.4, "k_mesh": [5, 2, 1], "electron_barrier_with_HSE06_edges_eV": 3.13, "ceramic_HSE06_gap_on_its_mesh_eV": 5.58, "barrier_range_over_the_middle_atoms_eV": 0.74, "barrier_definition": "The bulk's HSE06 conduction edge, lined up on the electrostatic potential at the slab's middle atoms, less the slab's r²SCAN+rVV10 Fermi level. The range is the span of those atoms' line-ups. That span is between single sites of a thin, relaxed slab, and isn't the mean's error. In 173 test designs the innermost atoms alone moved the mean by at most about 0.25 eV.", "bulk_HSE06_and_r2SCAN_edges_seconds_on_16_CPUs": 57, "crystals": ["MgSiN₂ is indexed in Pna21, with a = 5.263 Å, b = 6.444 Å, c = 4.979 Å, as DFT relaxed it. It started from the Materials Project's entry mp-3677, which PET-MAD relaxed first."], "structure_relaxed_by_PET_MAD": {"cell_angstrom": [[0.0, 4.979, 0.0], [-12.888, 0.0, 0.0], [0.0, 0.0, 28.356]], "elements": ["N", "N", "Mg", "Mg", "Si", "Si", "N", "N", "N", "N", "Si", "Si", "Mg", "Mg", "N", "N", "N", "N", "Mg", "Mg", "Si", "Si", "N", "N", "N", "N", "Si", "Si", "Mg", "Mg", "N", "N", "N", "N", "Mg", "Mg", "Si", "Si", "N", "N", "N", "N", "Si", "Si", "Mg", "Mg", "N", "N", "N", "N", "Mg", "Mg", "Si", "Si", "N", "N", "N", "N", "Si", "Si", "Mg", "Mg", "N", "N", "Ru", "Ru", "Ru", "Ru", "Ru", "Ru", "Ru", "Ru", "Ru", "Ru", "Ru", "Ru", "Ru", "Ru", "Ru", "Ru", "Ru", "Ru", "Ru", "Ru", "Ru", "Ru", "Ru", "Ru", "Ru", "Ru", "Ru", "Ru", "Ru", "Ru", "Ru", "Ru", "Ru", "Ru", "Ru", "Ru", "Ru", "Ru", "Ru", "Ru"], "positions_angstrom": [[-5.499, 4.513, 5.5], [-11.943, 4.513, 5.5], [-5.625, 2.503, 5.537], [-12.069, 2.503, 5.537], [-2.481, 2.601, 6.056], [-8.925, 2.601, 6.056], [-2.608, 4.218, 5.852], [-9.052, 4.218, 5.852], [-3.867, 1.714, 6.28], [-10.311, 1.714, 6.28], [-4.124, 4.934, 6.349], [-10.567, 4.934, 6.349], [-0.771, 4.92, 6.391], [-7.215, 4.92, 6.391], [-0.985, 2.024, 6.592], [-7.428, 2.024, 6.592], [-4.21, 4.555, 8.116], [-10.654, 4.555, 8.116], [-4.063, 2.438, 8.281], [-10.506, 2.438, 8.281], [-0.795, 2.505, 8.318], [-7.239, 2.505, 8.318], [-0.62, 4.223, 8.411], [-7.064, 4.223, 8.411], [-5.841, 1.727, 8.925], [-12.285, 1.727, 8.925], [-5.635, 0.001, 9.025], [-12.079, 0.001, 9.025], [-2.43, 4.919, 9.099], [-8.874, 4.919, 9.099], [-2.22, 2.043, 9.228], [-8.664, 2.043, 9.228], [-5.452, 4.542, 10.722], [-11.885, 4.536, 10.709], [-5.64, 2.431, 10.869], [-12.09, 2.44, 10.858], [-2.419, 2.485, 10.934], [-8.854, 2.491, 10.947], [-2.611, 4.21, 11.031], [-9.042, 4.225, 11.076], [-3.827, 1.728, 11.602], [-10.29, 1.738, 11.587], [-4.036, -0.003, 11.644], [-10.49, 0.007, 11.658], [-0.793, 4.916, 11.663], [-7.216, 4.909, 11.768], [-0.99, 2.02, 11.871], [-7.416, 2.059, 11.875], [-4.246, 4.489, 13.314], [-10.741, 4.526, 13.338], [-4.048, 2.423, 13.619], [-10.514, 2.433, 13.594], [-0.852, 2.491, 13.552], [-7.277, 2.44, 13.592], [-0.654, 4.199, 13.558], [-7.062, 4.167, 13.788], [-5.858, 1.666, 14.222], [-12.366, 1.681, 14.348], [-5.592, -0.049, 14.353], [-12.15, -0.072, 14.309], [-2.462, -0.069, 14.26], [-8.917, -0.056, 14.256], [-2.2, 1.97, 14.538], [-8.709, 1.972, 14.388], [-9.861, 4.176, 16.61], [-8.556, 6.782, 16.416], [-12.378, 4.245, 16.569], [-11.153, 6.739, 16.526], [-14.928, 4.154, 16.7], [-13.653, 6.758, 16.169], [-17.474, 4.242, 16.473], [-16.175, 6.757, 16.494], [-20.117, 4.211, 16.425], [-18.787, 6.732, 16.4], [-11.092, 5.175, 18.618], [-9.799, 7.542, 18.574], [-13.66, 5.196, 18.631], [-12.397, 7.546, 18.613], [-16.265, 5.192, 18.614], [-14.95, 7.507, 18.613], [-18.83, 5.124, 18.506], [-17.539, 7.572, 18.557], [-8.489, 5.14, 18.542], [-20.106, 7.597, 18.511], [-9.802, 4.258, 20.728], [-8.514, 6.747, 20.728], [-12.38, 4.258, 20.728], [-11.091, 6.747, 20.728], [-14.958, 4.258, 20.728], [-13.669, 6.747, 20.728], [-17.535, 4.258, 20.728], [-16.246, 6.747, 20.728], [-20.113, 4.258, 20.728], [-18.824, 6.747, 20.728], [-11.091, 5.087, 22.856], [-9.802, 7.577, 22.856], [-13.669, 5.087, 22.856], [-12.38, 7.577, 22.856], [-16.246, 5.087, 22.856], [-14.958, 7.577, 22.856], [-18.824, 5.087, 22.856], [-17.535, 7.577, 22.856], [-8.514, 5.087, 22.856], [-20.113, 7.577, 22.856]]}, "structure_relaxed_by_DFT": {"cell_angstrom": [[0.0, 4.979, 0.0], [-12.888, 0.0, 0.0], [0.0, 0.0, 28.356]], "elements": ["N", "N", "Mg", "Mg", "Si", "Si", "N", "N", "N", "N", "Si", "Si", "Mg", "Mg", "N", "N", "N", "N", "Mg", "Mg", "Si", "Si", "N", "N", "N", "N", "Si", "Si", "Mg", "Mg", "N", "N", "N", "N", "Mg", "Mg", "Si", "Si", "N", "N", "N", "N", "Si", "Si", "Mg", "Mg", "N", "N", "N", "N", "Mg", "Mg", "Si", "Si", "N", "N", "N", "N", "Si", "Si", "Mg", "Mg", "N", "N", "Ru", "Ru", "Ru", "Ru", "Ru", "Ru", "Ru", "Ru", "Ru", "Ru", "Ru", "Ru", "Ru", "Ru", "Ru", "Ru", "Ru", "Ru", "Ru", "Ru", "Ru", "Ru", "Ru", "Ru", "Ru", "Ru", "Ru", "Ru", "Ru", "Ru", "Ru", "Ru", "Ru", "Ru", "Ru", "Ru", "Ru", "Ru", "Ru", "Ru"], "positions_angstrom": [[-5.499, 4.513, 5.5], [-11.943, 4.513, 5.5], [-5.625, 2.503, 5.537], [-12.069, 2.503, 5.537], [-2.481, 2.601, 6.056], [-8.925, 2.601, 6.056], [-2.608, 4.218, 5.852], [-9.052, 4.218, 5.852], [-3.867, 1.714, 6.28], [-10.311, 1.714, 6.28], [-4.124, 4.934, 6.349], [-10.567, 4.934, 6.349], [-0.771, 4.92, 6.391], [-7.215, 4.92, 6.391], [-0.985, 2.024, 6.592], [-7.428, 2.024, 6.592], [-4.21, 4.555, 8.116], [-10.654, 4.555, 8.116], [-4.063, 2.438, 8.281], [-10.506, 2.438, 8.281], [-0.795, 2.505, 8.318], [-7.239, 2.505, 8.318], [-0.62, 4.223, 8.411], [-7.064, 4.223, 8.411], [-5.841, 1.727, 8.925], [-12.285, 1.727, 8.925], [-5.635, 0.001, 9.025], [-12.079, 0.001, 9.025], [-2.43, 4.919, 9.099], [-8.874, 4.919, 9.099], [-2.22, 2.043, 9.228], [-8.664, 2.043, 9.228], [-5.459, 4.539, 10.716], [-11.886, 4.53, 10.706], [-5.644, 2.434, 10.865], [-12.094, 2.44, 10.86], [-2.417, 2.488, 10.93], [-8.849, 2.492, 10.946], [-2.61, 4.214, 11.015], [-9.036, 4.228, 11.075], [-3.831, 1.732, 11.586], [-10.287, 1.736, 11.574], [-4.038, -0.002, 11.623], [-10.489, 0.003, 11.652], [-0.794, 4.92, 11.664], [-7.21, 4.907, 11.795], [-0.998, 2.017, 11.877], [-7.412, 2.06, 11.88], [-4.251, 4.485, 13.27], [-10.747, 4.514, 13.32], [-4.059, 2.438, 13.599], [-10.522, 2.428, 13.57], [-0.858, 2.496, 13.564], [-7.278, 2.431, 13.61], [-0.672, 4.205, 13.55], [-7.06, 4.157, 13.829], [-5.855, 1.648, 14.221], [-12.362, 1.68, 14.338], [-5.559, -0.065, 14.353], [-12.154, -0.081, 14.305], [-2.485, -0.037, 14.232], [-8.93, -0.056, 14.255], [-2.218, 2.007, 14.555], [-8.724, 1.965, 14.384], [-9.864, 4.159, 16.596], [-8.552, 6.77, 16.444], [-12.358, 4.242, 16.575], [-11.147, 6.733, 16.513], [-14.944, 4.158, 16.642], [-13.655, 6.692, 16.245], [-17.501, 4.237, 16.493], [-16.182, 6.748, 16.488], [-20.118, 4.189, 16.436], [-18.78, 6.736, 16.418], [-11.089, 5.129, 18.595], [-9.796, 7.557, 18.563], [-13.67, 5.132, 18.601], [-12.396, 7.552, 18.582], [-16.262, 5.133, 18.574], [-14.94, 7.522, 18.586], [-18.826, 5.111, 18.522], [-17.529, 7.585, 18.547], [-8.498, 5.125, 18.517], [-20.106, 7.585, 18.511], [-9.801, 4.238, 20.666], [-8.512, 6.727, 20.666], [-12.379, 4.238, 20.666], [-11.09, 6.727, 20.666], [-14.956, 4.238, 20.666], [-13.667, 6.727, 20.666], [-17.534, 4.238, 20.666], [-16.245, 6.727, 20.666], [-20.111, 4.238, 20.666], [-18.822, 6.727, 20.666], [-11.09, 5.068, 22.794], [-9.801, 7.557, 22.794], [-13.667, 5.068, 22.794], [-12.379, 7.557, 22.794], [-16.245, 5.068, 22.794], [-14.956, 7.557, 22.794], [-18.822, 5.068, 22.794], [-17.534, 7.557, 22.794], [-8.512, 5.068, 22.794], [-20.111, 7.557, 22.794]]}, "run_times": ["search of a film's placings with PET-MAD (104 atoms): 54 s on 16 vCPUs (Intel Xeon).", "r²SCAN+rVV10 relaxation of a slab, 5 runs (40 to 104 atoms): 54 to 296 s each on 16 vCPUs (AMD EPYC, Intel Xeon).", "r²SCAN+rVV10 levels of a slab (104 atoms): 76 s on 16 vCPUs (AMD EPYC)."]}